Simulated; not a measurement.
{"formula": "NiRuTe4", "space_group": "P2_1/c", "property": "band gap", "method": {"name": "HSE06, without phonons or spin–orbit coupling", "program": "dft", "known_error": "In our tests on 44 magnetic insulators of 3d metals, HSE06 missed the measured gap, mostly an edge of absorption, by 0.7 eV on average, and was usually too wide."}, "notes": ["Spin–orbit coupling, which is left out, may narrow or close this gap.", "In our tests on 257 tellurides, it took 0.2 eV off the gap in the median, and up to 0.6.", "HSE06's band edges were sought on its k-mesh, at points where the ground state's bands lie at or near their edges, and where its own levels pointed to a narrower gap. So a place that symmetry doesn't fix is usually taken from those bands, and is only rough.", "HSE06 can open a false gap in a magnetic chalcogenide, pnictide or intermetallic compound of V, Cr, Fe, Co or Ni that is really a metal, or make a real gap far too wide: in one of our tests three times the measured one.", "HSE06 with spin–orbit coupling isn't set up here for magnets.", "Coordinates of k are in the reciprocal axes of the conventional cell.", "The remaining notes are on the crystal's structure and ground state.", "r²SCAN can give a metal moments that are too large, or that the real one lacks, and can choose the wrong order."], "values": {"band_gap_eV": 0.32, "gap_type": "indirect", "valence_top_at": "near k = (0.2, 0.13, 0.42)", "conduction_bottom_at": "Γ", "least_direct_gap_eV": 0.59, "least_direct_gap_at": "Γ", "band_gap_with_spin_orbit_eV": null}, "structure": {"cell": {"a": 6.482, "b": 6.491, "c": 6.48, "beta": 90.31}, "sites": [["Ni", "2a", 0, 0, 0], ["Ru", "2d", 0.5, 0, 0.5], ["Te", "4e", 0.1285, 0.1243, 0.3775], ["Te", "4e", 0.3785, 0.6287, 0.3704]], "relaxed_in": "r²SCAN", "starting_structure": "a calculated one from the Alexandria database"}, "ground_state": {"method": "r²SCAN", "program": "dft", "energy_above_hull_meV_per_atom": 49, "band_gap_eV": 0.0, "band_gap_with_spin_orbit_eV": 0.0, "magnetic_order": "antiferromagnetic"}, "run_times": {"this_property": ["HSE06 single point with band energies, 3 runs (12 atoms, 54 k-points, spin-polarised): from 59 s (bands at 5 k-points) to 76 s (bands at 10 k-points) on 16 vCPUs (AMD EPYC), summing to 3.5 min.", "PBEsol+U single point, 6 runs (12 atoms, 12 k-points, spin-polarised): 15 to 19 s each on 4 vCPUs (Intel Xeon), summing to 1.8 min.", "PBEsol+U search for the lowest filling of the orbitals (12 atoms, 12 k-points, spin-polarised, light settings): 26 s on 4 vCPUs (Intel Xeon).", "Together these used 64 vCPU-minutes."]}}